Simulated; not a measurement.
{"formula": "Ba5Ge3F", "space_group": "I4/mcm", "property": "core-level shift in X-ray photoemission", "of": {"line": "F 1s", "reference": "LiF, in space group 225"}, "method": {"name": "r²SCAN without spin–orbit coupling, with a core electron lifted to the Fermi level on one atom in a supercell of 72 atoms, and the valence electrons relaxed (ΔSCF). Our own script subtracts the reference crystal's result", "program": "VASP 6.6.1, with our DFT code and pydefect 0.10.1 for a charged supercell's images", "known_error": "We have set no line of F against a measurement. Counted from the valence band's top, O's line in four ionic oxides came out 1.1 to 1.4 eV too high in our tests, and any such error in the reference's line makes this shift too low."}, "notes": ["The reference is counted from its valence band's top, so the shift is higher than it would be from its Fermi level, by up to its gap. The reference's hole is corrected for its periodic images, and that is subtracted with it.", "A positive shift is a higher binding energy than the reference's. The initial-state part is from the level's depth in the ground state, and the screening part is positive where the hole is screened less well than in the reference. Satellites, vibrations and surfaces are left out.", "The level's depth is from the crystal's own cell, and the screening part from two runs of the supercell with the same settings, with the hole and without. There the hole's atom is a species of its own, and the others may have softer PAW files.", "The reference was calculated at its measured structure."], "values": {"binding_energy_shift_eV": 3.55, "initial_state_part_eV": 5.86, "screening_part_eV": -2.31, "counted_from": "the Fermi level", "reference_counted_from": "the valence band's top"}, "structure": {"cell": {"a": 8.528, "c": 16.585}, "sites": [["Ba", "4c", 0, 0, 0], ["Ba", "16l", 0.1708, 0.6708, 0.1498], ["Ge", "4a", 0, 0, 0.25], ["Ge", "8h", 0.395, 0.895, 0], ["F", "4b", 0, 0.5, 0.25]], "relaxed_in": "r²SCAN", "starting_structure": "a calculated one from the Alexandria database"}, "ground_state": {"method": "r²SCAN", "program": "our DFT code", "energy_above_hull_meV_per_atom": 11, "magnetic_order": "none"}, "notes_on_the_results": {"notes": ["Only the shift is given, since we have no measured line of the reference to set a scale.", "The line of LiF is counted from r²SCAN's valence top, which usually lies too high in a salt. A metal has no such error to cancel that, so its energy here may be too low by 1 eV or more."]}, "run_times": {"this_property": ["Our DFT code, r²SCAN DFPT permittivity and Born charges with their ground state (2 atoms, 8×8×8 k-mesh, further k-points of its own for the field's response): 19 s on 4 vCPUs (Intel Xeon).", "pydefect, image-charge correction: 2 s on 4 vCPUs (AMD EPYC).", "Its runs, timed or not, include those on its reference."]}}